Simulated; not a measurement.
{"formula": "As2Se3", "space_group": "C2/m", "property": "point defect", "of": {"defect": "F on Se's site", "site": ["Se", "4i", 0.2728, 0, 0.3346]}, "method": {"name": "HSE06 supercell at one k-point, with the atoms relaxed from where r²SCAN+rVV10 left them after a search in PBEsol, and corrected for its size, with r²SCAN+rVV10's changes of energy in a larger supercell of 100 atoms", "program": "VASP 6.6.1, with our DFT code for the band gap and the permittivities, and pydefect 0.10.1 for the correction", "known_error": "Twenty donors' levels were 0.13 eV from measured ones on average, but the eight deeper than 0.1 eV were 0.3 off and the worst 1.2; those tests had no larger supercell and no relaxation in the hybrid."}, "notes": ["Only the nearest neighbours are listed, so longer bonds may be left out. An element's sites are numbered in the order in which the structure lists them.", "The remaining notes are on the crystal's structure and ground state.", "The measured crystal that matches it was made under high pressure, and may be only metastable at normal pressure.", "A real form can lie above another if it is made at high pressure or temperature. DFT can also misrank two forms, as r²SCAN puts rutile above anatase, and hcp Co above bcc."], "caution": "The crystal's structure or ground state is in some doubt; see the notes after the results.", "values": {"host_band_gap_eV": 1.0, "stable_charges": [1, -1], "transition_levels": [{"charges": "+1/-1", "above_valence_band_eV": 0.7, "below_conduction_band_eV": 0.3}]}, "structure": {"cell": {"a": 13.679, "b": 3.734, "c": 9.503, "beta": 94.74}, "sites": [["As", "4i", 0.1154, 0, 0.4328], ["As", "4i", 0.2955, 0, 0.8623], ["Se", "4i", 0.1309, 0, 0.9661], ["Se", "4i", 0.2728, 0, 0.3346], ["Se", "4i", 0.4665, 0, 0.7111]], "relaxed_in": "r²SCAN+rVV10", "starting_structure": "a measured one from the Crystallography Open Database"}, "ground_state": {"method": "r²SCAN+rVV10", "program": "our DFT code", "energy_above_hull_meV_per_atom": 14, "magnetic_order": "none"}, "notes_on_the_results": {"notes": ["Charges from +1 to −1 were calculated, in a supercell of 50 atoms whose images lie 9.5 Å apart. There, at one mean-value k-point, away from Γ, VASP relaxed 27 defect structures with PBEsol, and then, with r²SCAN+rVV10, the best at each charge that the defect held. A relaxation stops, often at its first step in the second functional, once it is predicted to gain under 4 meV more in the first or 8 meV in the second, and that gain is counted. One that runs out of steps may have up to 50 meV left. The size correction (after Kumagai and Oba) uses a static permittivity of 13 to 99 by axis. Each of three sites of Se had its own search through the charges. The numbers here are for the site Se2, on which the defect costs least in r²SCAN+rVV10, to within 0.05 eV, at a charge of −1.", "VASP then relaxed the perfect cell and three of the defect's structures in HSE06, on the same lattice but without dispersion forces. The perfect cell's atoms moved by up to 0.04 Å, which gained 0.12 eV, and the defect's structures were given the same moves beforehand. The valence-band top is the perfect cell's highest level, moved by r²SCAN's step from its k-point to the true top. The gap of 1.00 eV is HSE06's by our DFT code on r²SCAN's structure, less the 0.06 eV by which relaxing narrowed it at the cell's k-point.", "With r²SCAN+rVV10, VASP also relaxed the states that are stable or nearly so in a larger supercell, of 100 atoms whose images lie 13.7 Å apart, and corrected them likewise. That changed their energies by +0.05 eV at +1, −0.02 eV at 0 and −0.10 eV at −1. HSE06 wasn't run in that cell, and its energies at those charges are given the same changes.", "As the Fermi level rises through the gap, the defect's charge goes from +1 to −1. (+1/−1) lies 0.70 eV above the valence-band top and 0.30 eV below the conduction-band bottom. It takes more than one electron at once (negative U), and there the charge 0 lies 0.30 eV higher by a hydrogen-like estimate.", "Counting from the valence-band top, the study from r²SCAN+rVV10's energies, in HSE06's gap of 1.06 eV on r²SCAN's structure, has (+1/−1) at 0.63 eV.", "At a charge of +1, it has 1 As at 1.80 Å, where Se had 3 As at 2.40 to 2.74 Å, and lies 0.9 Å off the site. At a charge of −1, it has 2 As at 1.87 to 2.72 Å, where Se had 3 As at 2.40 to 2.74 Å, and lies 0.8 Å off the site.", "The defect's own relaxation in HSE06 gained 0.03 eV at +1, 0.05 eV at 0 and 0.07 eV at −1.", "The levels on the other sites are only for information, and are from r²SCAN+rVV10's energies in the first supercell, counted from HSE06's valence-band top. On Se3 it costs 0.10 eV more in mid-gap, and has (+1/−1) at 0.75 eV. On Se1 it costs 0.05 eV more in mid-gap, and has (+1/−1) at 0.72 eV.", "The remaining notes are on the crystal's structure and ground state.", "The crystal lies 14 meV per atom above another structure of this formula, a measured one (COD 9011471) in space group P2_1/c, whose strongest bonds, judged by their lengths, form layers.", "At its size, the gap in r²SCAN+rVV10 is typically 20 to 40% too narrow, by our tests, and can be under half the real one."]}, "run_times": {"this_property": ["Our DFT code, r²SCAN single point, 2 runs (10 atoms): 6 s (40 k-points) and 14 s (160 k-points) on 4 vCPUs (AMD EPYC).", "Our DFT code, r²SCAN single point with band energies, 2 runs (10 atoms, 108 k-points): 7 s (bands at 67 k-points) and 11 s (bands at 157 k-points) on 16 vCPUs (AMD EPYC).", "Our DFT code, r²SCAN single point with band energies, 5 runs (10 atoms): from 9 s (108 k-points, bands at 10 k-points) to 18 s (108 k-points, bands at 55 k-points) on 4 vCPUs (AMD EPYC), summing to 65 s.", "Our DFT code, HSE06 single point with band energies (10 atoms, 81 k-points, bands at 13 k-points): 4.7 min on 16 vCPUs (AMD EPYC).", "Our DFT code, r²SCAN DFPT Γ-point phonons, permittivity and Born charges with their ground state (10 atoms, 108 k-points, 450-point k-mesh for the density and further k-points of its own for the field's response): 3.0 min on 16 vCPUs (AMD EPYC).", "pydefect, finite-size charge corrections, 28 runs: 2 to 4 s each on 4 vCPUs, summing to 75 s.", "Its runs, timed or not, include those on the perfect crystal, and the semilocal search for the defect's structures."]}}